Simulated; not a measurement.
{"formula": "Nb2NiPd", "space_group": "P4/mmm", "property": "optical response and colour of a metal", "method": {"name": "r²SCAN", "program": "dft", "known_error": "In our tests on 21 metals, its reflectance near 633 nm missed the measured one by 4 percentage points in the median, but by 19 to 28 in copper, TiN and AuAl₂, and in an earlier test by 38 in VN."}, "notes": ["The spectrum is that of independent particles, without local fields or spin–orbit coupling. The free electrons' damping isn't calculated, but taken as 0.1 eV. The transitions between bands are smeared by 0.1 eV, and their lifetimes, which would smooth peaks and dips, are left out.", "A reflectance is a flat surface's at normal incidence, and the colour is that of its mirror reflection in daylight. They and ε are means over polarisations. The film is free-standing and has that mean ε, and the sunlight is AM1.5G. The sphere is far smaller than the wavelength, and a value for a range is a mean over photon energy.", "The lowest plasmon is taken as the first energy at which ε₁ rises through zero with an ε₂ under 2, or under 5 if that zero is sharp. The strongest peak of energy loss can lie far higher. Over 8 eV ε₁ often grazes zero, so the plasmon can be many eV wide, and another zero could have counted. Its energy hasn't been tested against measurement."], "structure": {"cell": {"a": 3.886, "c": 4}, "sites": [["Nb", "2e", 0, 0.5, 0.5], ["Ni", "1a", 0, 0, 0], ["Pd", "1c", 0.5, 0.5, 0]], "relaxed_in": "r²SCAN", "starting_structure": "a calculated one from the Alexandria database"}, "values": {"unscreened_plasma_energy_of_free_electrons_eV": 6.35, "polarisation_of_plasmon_and_onset": "none, as they are those of the mean ε", "lowest_plasmon_eV": 14.23, "interband_onset_eV": null, "reflectance_percent": {"450 nm": 55, "550 nm": 59, "633 nm": 68, "650 nm": 69}, "permittivity_at_633_nm": {"ε1": -14, "ε2": 21}, "interband_ε2": {"0.5 eV": 52, "0.75 eV": 49, "1 eV": 49, "1.25 eV": 46, "1.5 eV": 40, "2 eV": 20, "3 eV": 16, "5 eV": 12}, "plasmonic_quality_−ε1/ε2_at_633_nm": 0.65, "colour_CIELAB": {"L*": 82, "a*": 4, "b*": 5, "C*": 6}, "sunlight_absorbed_by_an_opaque_piece_percent": 32, "daylight_through_a_10_nm_film_percent": 22, "width_of_hyperbolic_range_eV": 0.0, "absorption_of_a_small_sphere_in_water_um2_per_um3": {"400 to 700 nm": 14, "700 to 1350 nm": 3.4}, "mean_interband_ε2_from_800_to_2500_nm": 47}, "ground_state": {"method": "r²SCAN", "program": "dft", "energy_above_hull_meV_per_atom": 88, "magnetic_order": "none"}, "notes_on_the_results": {"notes": ["The free electrons' plasma energy is 6.35 eV (6.3 across c and 6.4 along c). With the transitions between bands, the lowest plasmon lies at 14.23 eV, where the mean ε₁ rises through zero and ε₂, with the free electrons' part, is 1.4.", "The mean ε₂ of the transitions between bands is already over 1 at 0.3 eV, the lowest energy that is looked at, so no onset is given. A clear window, in which it stays under 1 just above the plasmon, is looked for only where the plasmon lies under 5 eV.", "At 633 nm, by axis, ε is −19 + 24i across c and −3.4 + 17i along c. Depending on the polarisation, it reflects 74% across c and 55% along c, a contrast of 18 points by the unrounded values.", "The absorption of a small sphere of it in water has no strong, clear peak between 0.5 and 5 eV, but rises to 42 μm² per μm³ by 5 eV. The sphere's plasmon needs ε₁ near −3.5 and a small ε₂.", "From 2.33 eV to 3.43 eV, ε₁ is negative for one polarisation and positive for another, and that is the widest of several such stretches. But to count as hyperbolic it has to be larger in size than ε₂ in both, and no such range is 0.05 eV wide. Within that stretch it comes nearest at 3.02 eV, where ε is −4.0 + 18i across c and 3.1 + 14i along c."]}, "run_times": {"this_property": ["r²SCAN single point with independent-particle optics (4 atoms, 972 k-points, 486-point k-mesh for the optics, 72 bands, k·p interpolation between the k-points): 35 s on 4 vCPUs (Intel Xeon)."]}}